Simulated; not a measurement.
{"material": "amorphous La₀.₈Sr₀.₂O₁.₄ on GaN", "family": "amorphous insulators on GaN and silicon carbide", "design": {"channel": "GaN", "host": "La", "guest": "Sr", "share": 0.2, "nitrogen": 0}, "what": "one cell of amorphous La₀.₈Sr₀.₂O₁.₄", "formula": "La32Sr8O56", "method": "Quenched from the melt with the learned potential PET-MAD, which also gave the vibrations, and relaxed with its cell in r²SCAN (our DFT code). The gap with vibrations is from one snapshot, so its difference from the gap at rest is noisy. A gap is at Γ. It passes over one filled level for every 20 anions, and up to as many empty ones that are spread over fewer than ten atoms. The optical permittivity is from r²SCAN in VASP.", "check_against_measurements": {"summary": "Barriers for holes were compared with 18 photoemission values from three groups, mostly of simple oxides on GaN. A change of insulator within one group's values was 0.63 eV off, against 1.03 eV for predicting no change, but among the metal oxides alone it was hardly better than predicting no change. Barriers for electrons failed the same check (1.6 eV off, no better than no change), and oxynitrides, the interface's own dipole and the other properties are unchecked.", "properties": {"barrier for holes": {"bar": "missed, with an error in a change of 0.63 eV, where 0.5 was allowed and predicting no change gives 1.03", "least_change_taken_as_resolved": "0.65 eV"}}, "failed": {"barrier for electrons": "an error in a change of 1.63 eV, against a bar of 0.50 and 1.60 for predicting no change"}}, "known_limit": "Against 12 measured cases on GaN and SiC, ten of this method's conduction edges were within about 0.8 eV, as often high as low. MgO's was about 3 eV too low, and that of an oxide of Al and Ti 1.5 eV too high. So a change in the barrier for electrons between insulators was no better than predicting none.", "caveats": ["By our own rule, a cell is partly crystallised if its cations' strongest Bragg peak is over half a perfect crystal's. Glassy ones have 0.15 to 0.4 of it, and some lie between.", "The hybrid's gaps of these glasses can miss those of real films by about 2 eV either way. Silica's is 9.9 eV against a measured 8.9 (Afanas'ev and Stesmans, 2000), and MgO's barriers on GaN are 2.3 eV for holes and 0.1 for electrons, against a measured 1.2 and 2.8 (Supardan and colleagues, 2019)."], "quench_ps": 13.8, "partly_crystallised": true, "density_g_cm3": 5.738, "optical_permittivity_zz": 3.986, "gap_ev": {"r2scan": 3.397, "hse06": 4.343, "dielectric_dependent_pbe0": 5.082, "dielectric_dependent_pbe0_with_vibrations": 4.894}, "cations": {"La": {"anions_around": 6.0, "median_bond_angstrom": 2.44}, "Sr": {"anions_around": 5.5, "median_bond_angstrom": 2.517}}, "largest_force_left_ev_angstrom": 0.117, "structure_from_learned_potential": {"lattice_angstrom": [[12.2, 0.0, 0.0], [0.0, 12.2, 0.0], [0.0, 0.0, 12.2]], "sites_fractional": [["La", 0.7484, 0.5851, 0.3788], ["La", 0.7634, 0.0979, 0.1771], ["O", 0.408, 0.4345, 0.8437], ["La", 0.3968, 0.1201, 0.466], ["O", 0.0617, 0.8485, 0.2424], ["O", 0.4439, 0.9857, 0.3324], ["O", 0.9296, 0.5552, 0.2244], ["La", 0.8675, 0.8619, 0.3245], ["O", 0.8174, 0.4923, 0.0026], ["La", 0.2604, 0.1145, 0.713], ["O", 0.4003, 0.4823, 0.3755], ["O", 0.6572, 0.7039, 0.4986], ["La", 0.7564, 0.0879, 0.477], ["Sr", 0.9882, 0.5586, 0.5626], ["O", 0.1527, 0.7262, 0.6833], ["O", 0.6711, 0.9406, 0.5732], ["O", 0.5867, 0.1851, 0.4593], ["O", 0.9125, 0.4234, 0.6935], ["O", 0.3257, 0.9099, 0.1176], ["Sr", 0.6558, 0.4025, 0.07], ["La", 0.5548, 0.3429, 0.3507], ["O", 0.1381, 0.4565, 0.8717], ["La", 0.9656, 0.3739, 0.3065], ["O", 0.8448, 0.9183, 0.1349], ["La", 0.4166, 0.5858, 0.2224], ["O", 0.1659, 0.1992, 0.8574], ["La", 0.2081, 0.2043, 0.2235], ["O", 0.658, 0.6354, 0.7647], ["O", 0.3728, 0.9907, 0.8119], ["Sr", 0.4814, 0.1148, 0.1801], ["La", 0.3123, 0.8379, 0.6961], ["La", 0.0749, 0.3349, 0.7227], ["La", 0.022, 0.9139, 0.0746], ["La", 0.2769, 0.5584, 0.742], ["O", 0.4322, 0.9534, 0.5738], ["O", 0.2193, 0.0615, 0.3666], ["O", 0.6086, 0.5002, 0.2336], ["La", 0.5062, 0.3596, 0.704], ["O", 0.7029, 0.9739, 0.3313], ["O", 0.1175, 0.081, 0.0957], ["O", 0.1081, 0.2717, 0.3713], ["La", 0.0582, 0.8283, 0.5485], ["La", 0.2677, 0.7479, 0.0245], ["La", 0.065, 0.1203, 0.4807], ["O", 0.6894, 0.3847, 0.7523], ["O", 0.8625, 0.1046, 0.9526], ["O", 0.857, 0.4432, 0.452], ["La", 0.2763, 0.0333, 0.9803], ["O", 0.0978, 0.4968, 0.3938], ["O", 0.8611, 0.1773, 0.3271], ["O", 0.9344, 0.7118, 0.4296], ["O", 0.457, 0.735, 0.3267], ["O", 0.1519, 0.4659, 0.6243], ["La", 0.2421, 0.3965, 0.4678], ["La", 0.5555, 0.0286, 0.7075], ["Sr", 0.0188, 0.2144, 0.9977], ["O", 0.6746, 0.752, 0.0122], ["O", 0.7257, 0.1384, 0.681], ["O", 0.4547, 0.7021, 0.0687], ["O", 0.6113, 0.8702, 0.8015], ["O", 0.382, 0.461, 0.6063], ["La", 0.7793, 0.3333, 0.5959], ["La", 0.8826, 0.0822, 0.7594], ["La", 0.8024, 0.5264, 0.8105], ["La", 0.4886, 0.5932, 0.5147], ["Sr", 0.7409, 0.9295, 0.9477], ["O", 0.9911, 0.7124, 0.0145], ["O", 0.9293, 0.9681, 0.4821], ["O", 0.1861, 0.7712, 0.4288], ["O", 0.3336, 0.714, 0.8577], ["O", 0.8929, 0.6684, 0.7045], ["O", 0.2243, 0.6082, 0.1527], ["O", 0.1555, 0.983, 0.6185], ["O", 0.6138, 0.9967, 0.0916], ["O", 0.3818, 0.247, 0.3255], ["La", 0.5565, 0.8703, 0.4408], ["La", 0.8243, 0.6627, 0.095], ["La", 0.5327, 0.7123, 0.8751], ["Sr", 0.0557, 0.5157, 0.0454], ["O", 0.435, 0.1848, 0.6685], ["O", 0.2006, 0.2333, 0.5805], ["O", 0.0842, 0.3368, 0.1346], ["O", 0.6362, 0.245, 0.1807], ["O", 0.4168, 0.6921, 0.6529], ["O", 0.6204, 0.4436, 0.5054], ["La", 0.5783, 0.8258, 0.1624], ["La", 0.0875, 0.6559, 0.2988], ["O", 0.7326, 0.734, 0.2547], ["La", 0.2723, 0.8931, 0.3063], ["Sr", 0.28, 0.3446, 0.956], ["La", 0.7426, 0.7819, 0.6689], ["Sr", 0.018, 0.7682, 0.8248], ["O", 0.1555, 0.8867, 0.933], ["O", 0.8703, 0.9002, 0.7822], ["O", 0.9494, 0.2015, 0.6203], ["O", 0.3364, 0.1925, 0.0709]]}, "structure_after_r2scan": {"lattice_angstrom": [[10.858, -0.237, -0.289], [-0.237, 12.759, -0.314], [-0.289, -0.314, 12.643]], "sites_fractional": [["La", 0.7441, 0.634, 0.3574], ["La", 0.7979, 0.1052, 0.1192], ["O", 0.4933, 0.4326, 0.9524], ["La", 0.4021, 0.1537, 0.4778], ["O", 0.0952, 0.8344, 0.1972], ["O", 0.4757, 0.0097, 0.3714], ["O", 0.9099, 0.5722, 0.2144], ["La", 0.9083, 0.9061, 0.2753], ["O", 0.8047, 0.5247, 0.9888], ["La", 0.2606, 0.1011, 0.7148], ["O", 0.4052, 0.5059, 0.4133], ["O", 0.6243, 0.6671, 0.5077], ["La", 0.696, 0.0233, 0.4492], ["Sr", 0.954, 0.548, 0.5455], ["O", 0.143, 0.7466, 0.6886], ["O", 0.621, 0.8972, 0.5608], ["O", 0.6312, 0.2023, 0.4312], ["O", 0.9037, 0.4128, 0.6623], ["O", 0.3561, 0.9149, 0.1277], ["Sr", 0.6609, 0.4153, 0.0816], ["La", 0.574, 0.3827, 0.3852], ["O", 0.0945, 0.4419, 0.8684], ["La", 0.9229, 0.3908, 0.2802], ["O", 0.8534, 0.8982, 0.0777], ["La", 0.4134, 0.5995, 0.2441], ["O", 0.2259, 0.2377, 0.8368], ["La", 0.1846, 0.2002, 0.2138], ["O", 0.6289, 0.5904, 0.7583], ["O", 0.4006, 0.0258, 0.8315], ["Sr", 0.5456, 0.1456, 0.2376], ["La", 0.3326, 0.838, 0.7723], ["La", 0.0976, 0.3371, 0.7021], ["La", 0.0472, 0.9634, 0.0387], ["La", 0.2072, 0.5813, 0.7543], ["O", 0.3651, 0.9505, 0.6127], ["O", 0.2153, 0.0772, 0.3725], ["O", 0.5963, 0.5077, 0.2447], ["La", 0.4938, 0.3388, 0.7657], ["O", 0.7294, 0.011, 0.2647], ["O", 0.1663, 0.1149, 0.0423], ["O", 0.0619, 0.2757, 0.3581], ["La", 0.0686, 0.8394, 0.5468], ["La", 0.2415, 0.7495, 0.046], ["La", 0.0502, 0.1354, 0.4696], ["O", 0.7003, 0.3355, 0.7777], ["O", 0.8996, 0.0832, 0.9364], ["O", 0.7919, 0.4519, 0.4128], ["La", 0.3718, 0.0529, 0.0079], ["O", 0.0789, 0.5009, 0.3773], ["O", 0.9924, 0.0678, 0.1995], ["O", 0.9395, 0.7158, 0.4319], ["O", 0.4496, 0.7727, 0.3066], ["O", 0.1518, 0.4754, 0.598], ["La", 0.2278, 0.3971, 0.4443], ["La", 0.5581, 0.0111, 0.7024], ["Sr", 0.0408, 0.2354, 0.9528], ["O", 0.6599, 0.7485, 0.9998], ["O", 0.7311, 0.1, 0.6347], ["O", 0.4466, 0.6891, 0.0914], ["O", 0.5545, 0.8432, 0.7871], ["O", 0.373, 0.4797, 0.7391], ["La", 0.7517, 0.2838, 0.6067], ["La", 0.9045, 0.0536, 0.736], ["La", 0.814, 0.5051, 0.8025], ["La", 0.4866, 0.5521, 0.5978], ["Sr", 0.7029, 0.9144, 0.9285], ["O", 0.0279, 0.6958, 0.9826], ["O", 0.9223, 0.9767, 0.4531], ["O", 0.2091, 0.8008, 0.4221], ["O", 0.3227, 0.6859, 0.8817], ["O", 0.8812, 0.6537, 0.7096], ["O", 0.2107, 0.6005, 0.1616], ["O", 0.0828, 0.9883, 0.6699], ["O", 0.5917, 0.0251, 0.0635], ["O", 0.3776, 0.2756, 0.3509], ["La", 0.4394, 0.8067, 0.4974], ["La", 0.8414, 0.6976, 0.0762], ["La", 0.5183, 0.6211, 0.919], ["Sr", 0.0394, 0.5103, 0.0426], ["O", 0.4585, 0.172, 0.6686], ["O", 0.2193, 0.2323, 0.5651], ["O", 0.0832, 0.3331, 0.119], ["O", 0.7467, 0.2725, 0.1846], ["O", 0.3875, 0.7036, 0.6355], ["O", 0.5584, 0.3781, 0.5762], ["La", 0.5683, 0.8458, 0.162], ["La", 0.0878, 0.6615, 0.3036], ["O", 0.7471, 0.7676, 0.2404], ["La", 0.2825, 0.919, 0.2979], ["Sr", 0.3065, 0.349, 0.9957], ["La", 0.7002, 0.7521, 0.6777], ["Sr", 0.0026, 0.7861, 0.82], ["O", 0.1937, 0.8888, 0.9224], ["O", 0.8267, 0.8901, 0.7693], ["O", 0.9671, 0.1989, 0.6353], ["O", 0.3897, 0.2137, 0.1118]]}, "run_times": ["r²SCAN and HSE06 on the channel's crystal in our DFT code (4 atoms): 11 s on 16 vCPUs (Intel Xeon).", "melt, quench and vibrations of the glass with PET-MAD, 6 runs (96 atoms): 636 to 1,810 s each on 4 vCPUs (AMD EPYC, Intel Xeon).", "r²SCAN relaxation of the glass in our DFT code, 6 runs (96 atoms): 175 to 1,143 s each on 16 vCPUs (Intel Xeon).", "levels of the glass in our DFT code, once with HSE06 and twice with dielectric-dependent PBE0, 6 runs (96 atoms): 514 to 843 s each on 16 vCPUs (Intel Xeon).", "melt and quench of the insulator on the channel with PET-MAD, 10 runs (273 atoms): 1,053 to 2,240 s each on 16 vCPUs (AMD EPYC).", "r²SCAN relaxation of the stack in our DFT code, 10 runs (363 atoms): 537 to 1,832 s each on 16 vCPUs (AMD EPYC, Intel Xeon)."]}